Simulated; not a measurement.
{"material": "amorphous B₀.₆Ti₀.₄O₁.₇ on GaAs", "family": "amorphous insulators on silicon, germanium and other cubic channels", "design": {"channel": "GaAs", "host": "B", "guest": "Ti", "share": 0.4, "nitrogen": 0}, "what": "one periodic stack of amorphous B₀.₆Ti₀.₄O₁.₇ and GaAs(001), with two interfaces", "formula": "Ga48Ti23As40B34O109", "method": "A stack is periodic, with two abrupt interfaces on GaAs(001), and has no native oxide, interlayer, hydrogen or fixed charge. Both of the channel's faces end in Ga. The insulator has just enough extra anions to take the electrons of the faces' cut bonds. The insulator was melted and quenched between the faces by the learned potential PET-MAD, with every mass set to 25 u, under restraints that keep the channel whole, its back bonds free of anions, the anions apart and the film unpolarised. Then r²SCAN relaxed it for up to about eight steps at one k-point, with the channel's inner planes held, and lined up the two sides by the potentials at their atoms. The insulator's edges are medians over 6 cells of the glass alone, which PET-MAD quenched and r²SCAN relaxed. They are from PBE0 with 1/ε∞ of exact exchange, in one snapshot of PET-MAD's zero-point and 300 K vibrations. The channel's edges are HSE06's at r²SCAN's lattice, with the valence edge raised as spin–orbit coupling raises r²SCAN's. The code is our DFT code, but for the channel's lattice and spin–orbit shift and the glass's ε∞, which are VASP's.", "check_against_measurements": {"summary": "This method failed its check, against internal photoemission from one group on 12 channels and photoemission from seven groups on silicon. Between channels, a change in the insulator's conduction edge over the channel's valence edge was 0.68 eV off (root mean square), where 0.5 was allowed and predicting no change gives 0.70. A change of insulator was 0.69 eV off for electrons, against 0.64, and 0.87 for holes, against 0.92. Without silica, both were about twice as far off as predicting no change. Against internal photoemission, the conduction edges of insulators other than silica lay 0.5 eV too low on silicon, on average, and 0.5 eV too high on germanium. Barriers for holes were 0.7 eV too high on average, and Al₂O₃'s and HfO₂'s on silicon 0.9 to 2.3 eV too high. Nine of the alloy channels weren't compared, SiGe among them. The channel's gap, which the barrier for electrons subtracts, is unchecked, as are the density, the permittivity and the bonds.", "properties": {}}, "caveats": ["The potential feels no long-range field, and it sets where the ions near the interface end up, and so the interface's dipole. Melting eight pairs again in r²SCAN moved their mean barriers by up to 0.7 eV, and the standard errors leave that out.", "A stack has a gap if r²SCAN gives it over 0.3 eV at its one k-point. The others are averaged in, and the mean is unsound if they are the majority.", "By our own rule, a cell is partly crystallised if its cations' strongest Bragg peak is over half a perfect crystal's. Glassy ones have 0.15 to 0.4 of it, and some lie between.", "The hybrid's gaps of these glasses can miss those of real films by about 2 eV either way. Silica's is 9.9 eV against a measured 8.9 (Afanas'ev and Stesmans, 2000)."], "this_stack": {"electron_barrier_ev": 0.444, "hole_barrier_ev": 4.851, "r2scan_gap_at_one_k_point_ev": 0.181}, "mean_of_all_stacks": {"electron_barrier_ev": 1.27, "hole_barrier_ev": 4.026, "percent_with_a_gap": 90.0}, "partly_crystallised": false, "strongest_bragg_peak_of_the_cations": 0.171, "mean_atom_of_the_channel_faces": {"bonds_to_insulator_anions": 2.0, "bonds_to_insulator_cations": 0.062, "bonds_along_the_face": 0.0, "share_with_under_four_bonds": 0.0}, "largest_force_left_ev_angstrom": 0.095, "quench_ps": 14.1, "structure_from_learned_potential": {"lattice_angstrom": [[11.336, 0.0, 0.0], [0.0, 11.336, 0.0], [0.0, 0.0, 34.125]], "sites_fractional": [["Ga", 0.9692, 0.9761, 0.4105], ["Ga", 0.2469, 0.2591, 0.4103], ["Ga", 0.023, 0.5112, 0.4179], ["Ga", 0.2292, 0.7162, 0.4161], ["Ga", 0.5103, 0.0227, 0.4141], ["Ga", 0.719, 0.233, 0.4134], ["Ga", 0.5372, 0.5444, 0.4243], ["Ga", 0.7501, 0.7416, 0.4119], ["As", 0.1142, 0.3731, 0.3715], ["As", 0.3729, 0.1275, 0.3718], ["As", 0.1236, 0.8689, 0.3747], ["As", 0.38, 0.618, 0.3765], ["As", 0.6187, 0.3852, 0.3765], ["As", 0.8644, 0.1241, 0.3738], ["As", 0.6214, 0.8769, 0.375], ["As", 0.8805, 0.6182, 0.3737], ["Ga", 0.9943, 0.247, 0.3317], ["Ga", 0.247, 0.9962, 0.3328], ["Ga", 0.9998, 0.7476, 0.3324], ["Ga", 0.2525, 0.497, 0.3337], ["Ga", 0.5009, 0.2557, 0.3327], ["Ga", 0.7442, 0.9976, 0.3317], ["Ga", 0.4944, 0.7484, 0.3339], ["Ga", 0.7505, 0.4977, 0.3333], ["As", 0.125, 0.125, 0.2907], ["As", 0.375, 0.375, 0.2907], ["As", 0.125, 0.625, 0.2907], ["As", 0.375, 0.875, 0.2907], ["As", 0.625, 0.125, 0.2907], ["As", 0.875, 0.375, 0.2907], ["As", 0.625, 0.625, 0.2907], ["As", 0.875, 0.875, 0.2907], ["Ga", 0.0, 0.0, 0.2492], ["Ga", 0.25, 0.25, 0.2492], ["Ga", 0.0, 0.5, 0.2492], ["Ga", 0.25, 0.75, 0.2492], ["Ga", 0.5, 0.0, 0.2492], ["Ga", 0.75, 0.25, 0.2492], ["Ga", 0.5, 0.5, 0.2492], ["Ga", 0.75, 0.75, 0.2492], ["As", 0.125, 0.375, 0.2076], ["As", 0.375, 0.125, 0.2076], ["As", 0.125, 0.875, 0.2076], ["As", 0.375, 0.625, 0.2076], ["As", 0.625, 0.375, 0.2076], ["As", 0.875, 0.125, 0.2076], ["As", 0.625, 0.875, 0.2076], ["As", 0.875, 0.625, 0.2076], ["Ga", 0.0, 0.25, 0.1661], ["Ga", 0.25, 0.0, 0.1661], ["Ga", 0.0, 0.75, 0.1661], ["Ga", 0.25, 0.5, 0.1661], ["Ga", 0.5, 0.25, 0.1661], ["Ga", 0.75, 0.0, 0.1661], ["Ga", 0.5, 0.75, 0.1661], ["Ga", 0.75, 0.5, 0.1661], ["As", 0.125, 0.125, 0.1246], ["As", 0.375, 0.375, 0.1246], ["As", 0.125, 0.625, 0.1246], ["As", 0.375, 0.875, 0.1246], ["As", 0.625, 0.125, 0.1246], ["As", 0.875, 0.375, 0.1246], ["As", 0.625, 0.625, 0.1246], ["As", 0.875, 0.875, 0.1246], ["Ga", 0.999, 0.0014, 0.0821], ["Ga", 0.2509, 0.2471, 0.0828], ["Ga", 0.0064, 0.4964, 0.0821], ["Ga", 0.2487, 0.7476, 0.0829], ["Ga", 0.503, 0.9976, 0.0849], ["Ga", 0.7525, 0.247, 0.083], ["Ga", 0.504, 0.5013, 0.0834], ["Ga", 0.7525, 0.7455, 0.083], ["As", 0.1367, 0.3756, 0.0409], ["As", 0.3825, 0.1207, 0.0437], ["As", 0.1249, 0.8752, 0.0412], ["As", 0.3722, 0.6172, 0.0434], ["As", 0.6317, 0.3752, 0.0427], ["As", 0.871, 0.1215, 0.0395], ["As", 0.6261, 0.8733, 0.0443], ["As", 0.8826, 0.6247, 0.0409], ["Ga", 0.0075, 0.2492, 0.0036], ["Ga", 0.2776, 0.9772, 0.0046], ["Ga", 0.0182, 0.7377, 0.9985], ["Ga", 0.292, 0.4672, 0.9975], ["Ga", 0.4959, 0.2591, 0.0034], ["Ga", 0.7541, 0.9821, 0.9994], ["Ga", 0.4845, 0.7585, 0.0071], ["Ga", 0.7799, 0.4749, 0.0028], ["O", 0.6806, 0.7402, 0.8584], ["O", 0.4539, 0.6597, 0.8289], ["O", 0.8166, 0.0507, 0.5499], ["O", 0.3575, 0.6658, 0.5956], ["O", 0.3836, 0.4703, 0.6503], ["O", 0.1918, 0.9863, 0.8022], ["B", 0.6975, 0.0648, 0.5529], ["Ti", 0.8603, 0.2675, 0.7287], ["B", 0.8, 0.2572, 0.8779], ["B", 0.0787, 0.9637, 0.4788], ["O", 0.5007, 0.4423, 0.5738], ["O", 0.0101, 0.6641, 0.5539], ["O", 0.8865, 0.0076, 0.8794], ["B", 0.3873, 0.8588, 0.4724], ["B", 0.0039, 0.0331, 0.8844], ["O", 0.4015, 0.6368, 0.7356], ["B", 0.7939, 0.7194, 0.8463], ["O", 0.7566, 0.6925, 0.5661], ["O", 0.5328, 0.5184, 0.6955], ["B", 0.224, 0.3895, 0.8223], ["B", 0.4579, 0.6227, 0.7022], ["Ti", 0.867, 0.6354, 0.5325], ["Ti", 0.5641, 0.3234, 0.7843], ["O", 0.7948, 0.1331, 0.7486], ["Ti", 0.0164, 0.6499, 0.8967], ["O", 0.0184, 0.0709, 0.5531], ["O", 0.8818, 0.7054, 0.8713], ["B", 0.0683, 0.6895, 0.5872], ["O", 0.2814, 0.8897, 0.8858], ["O", 0.8672, 0.8738, 0.9832], ["O", 0.0753, 0.0574, 0.8528], ["O", 0.0922, 0.6584, 0.8439], ["O", 0.1584, 0.6803, 0.9185], ["B", 0.827, 0.8738, 0.6976], ["O", 0.0978, 0.4609, 0.7533], ["B", 0.5577, 0.2364, 0.7001], ["Ti", 0.3854, 0.9194, 0.926], ["O", 0.6259, 0.1655, 0.6773], ["O", 0.237, 0.4425, 0.5841], ["O", 0.5689, 0.5521, 0.8979], ["O", 0.9523, 0.7307, 0.946], ["O", 0.7468, 0.5794, 0.7586], ["B", 0.4766, 0.8515, 0.5446], ["O", 0.7702, 0.9854, 0.8218], ["Ti", 0.3087, 0.0888, 0.4864], ["O", 0.6474, 0.6513, 0.4382], ["Ti", 0.6137, 0.8182, 0.6658], ["O", 0.3837, 0.8645, 0.9788], ["O", 0.2308, 0.2013, 0.461], ["O", 0.9101, 0.3688, 0.9816], ["O", 0.0507, 0.0283, 0.9204], ["O", 0.6577, 0.7159, 0.7083], ["B", 0.6594, 0.7508, 0.5787], ["B", 0.3976, 0.8067, 0.66], ["Ti", 0.3763, 0.3762, 0.4756], ["O", 0.4491, 0.2244, 0.4817], ["O", 0.0637, 0.5992, 0.7041], ["O", 0.9858, 0.4997, 0.9089], ["O", 0.1427, 0.641, 0.9876], ["O", 0.4551, 0.7001, 0.6713], ["B", 0.4661, 0.4289, 0.6745], ["B", 0.0371, 0.5571, 0.7405], ["O", 0.1895, 0.9815, 0.4937], ["O", 0.9541, 0.6135, 0.7625], ["O", 0.6445, 0.7593, 0.6191], ["O", 0.174, 0.2618, 0.5584], ["O", 0.8666, 0.7171, 0.4869], ["O", 0.2918, 0.8072, 0.6421], ["O", 0.8442, 0.1826, 0.6303], ["O", 0.753, 0.4983, 0.9489], ["O", 0.8414, 0.4803, 0.524], ["Ti", 0.5291, 0.7926, 0.8395], ["Ti", 0.9613, 0.6635, 0.6698], ["O", 0.3872, 0.351, 0.9829], ["O", 0.2365, 0.0138, 0.9528], ["B", 0.5795, 0.0788, 0.9508], ["O", 0.3591, 0.0863, 0.5374], ["O", 0.4799, 0.0471, 0.9278], ["O", 0.8255, 0.5764, 0.6744], ["O", 0.7508, 0.3806, 0.7127], ["Ti", 0.8683, 0.3542, 0.4926], ["O", 0.6294, 0.0716, 0.52], ["O", 0.5991, 0.8025, 0.7868], ["Ti", 0.6049, 0.2063, 0.4924], ["O", 0.2747, 0.5347, 0.9494], ["O", 0.9613, 0.3097, 0.7671], ["B", 0.2277, 0.3676, 0.5519], ["B", 0.9134, 0.1179, 0.5409], ["O", 0.1278, 0.331, 0.8075], ["B", 0.0625, 0.3687, 0.7761], ["O", 0.3247, 0.7804, 0.4533], ["Ti", 0.7122, 0.5329, 0.7072], ["O", 0.737, 0.2905, 0.466], ["O", 0.2503, 0.0295, 0.593], ["O", 0.4992, 0.3425, 0.9021], ["O", 0.9199, 0.8161, 0.6829], ["B", 0.0853, 0.0242, 0.8138], ["O", 0.0272, 0.0434, 0.4547], ["O", 0.2491, 0.7144, 0.7953], ["O", 0.5557, 0.6826, 0.9664], ["O", 0.331, 0.1137, 0.8673], ["O", 0.6639, 0.9963, 0.9556], ["O", 0.6343, 0.3149, 0.6055], ["O", 0.0539, 0.169, 0.631], ["O", 0.1176, 0.6234, 0.4376], ["O", 0.2798, 0.3465, 0.8547], ["B", 0.3405, 0.0086, 0.5674], ["Ti", 0.374, 0.5069, 0.5978], ["O", 0.9592, 0.4107, 0.4553], ["O", 0.9922, 0.0268, 0.7882], ["O", 0.587, 0.1861, 0.9673], ["O", 0.8728, 0.8521, 0.4356], ["Ti", 0.8419, 0.0083, 0.775], ["O", 0.6475, 0.0699, 0.5898], ["O", 0.9504, 0.2275, 0.688], ["O", 0.3267, 0.392, 0.4267], ["O", 0.817, 0.7083, 0.8051], ["B", 0.1294, 0.0728, 0.9473], ["O", 0.1011, 0.1636, 0.9706], ["B", 0.8555, 0.5904, 0.7864], ["O", 0.0211, 0.8582, 0.4874], ["Ti", 0.3817, 0.5849, 0.788], ["O", 0.5816, 0.7976, 0.5531], ["B", 0.9229, 0.8107, 0.4705], ["O", 0.4447, 0.9237, 0.8272], ["O", 0.7505, 0.7782, 0.9334], ["O", 0.616, 0.1252, 0.4379], ["O", 0.8609, 0.5019, 0.815], ["O", 0.2758, 0.4011, 0.5176], ["O", 0.0217, 0.6505, 0.6224], ["O", 0.1698, 0.7536, 0.5879], ["Ti", 0.3024, 0.9768, 0.8423], ["B", 0.9508, 0.1928, 0.649], ["B", 0.8519, 0.798, 0.9525], ["O", 0.4928, 0.246, 0.8241], ["Ti", 0.1286, 0.1325, 0.5848], ["O", 0.41, 0.9763, 0.4573], ["O", 0.5561, 0.2327, 0.7399], ["O", 0.7973, 0.3724, 0.8634], ["Ti", 0.8695, 0.4079, 0.9304], ["B", 0.8076, 0.052, 0.8532], ["O", 0.4361, 0.8355, 0.5079], ["Ti", 0.6855, 0.1786, 0.6269], ["B", 0.1707, 0.6845, 0.8195], ["Ti", 0.7127, 0.7497, 0.7599], ["O", 0.7367, 0.9201, 0.6767], ["O", 0.2664, 0.489, 0.8057], ["Ti", 0.4009, 0.2533, 0.8663], ["O", 0.4839, 0.3147, 0.6808], ["O", 0.4895, 0.4616, 0.7811], ["O", 0.5017, 0.8113, 0.8996], ["O", 0.6142, 0.3059, 0.5357], ["Ti", 0.6155, 0.7055, 0.9203], ["O", 0.7667, 0.1652, 0.8546], ["O", 0.4721, 0.8995, 0.6653], ["O", 0.8151, 0.8782, 0.7399], ["O", 0.9073, 0.2246, 0.5226], ["B", 0.5312, 0.4492, 0.9016], ["B", 0.7903, 0.4099, 0.8243], ["O", 0.717, 0.3548, 0.7988], ["B", 0.2722, 0.7426, 0.6082], ["O", 0.4941, 0.4783, 0.4713], ["B", 0.1924, 0.6194, 0.9517], ["B", 0.5839, 0.3542, 0.5707], ["O", 0.8389, 0.2504, 0.9149], ["O", 0.4134, 0.9121, 0.5725]]}, "structure_after_r2scan": {"lattice_angstrom": [[11.336, 0.0, 0.0], [0.0, 11.336, 0.0], [0.0, 0.0, 34.125]], "sites_fractional": [["Ga", 0.9705, 0.9774, 0.41], ["Ga", 0.2489, 0.2585, 0.4061], ["Ga", 0.0245, 0.5193, 0.4171], ["Ga", 0.2346, 0.7218, 0.4162], ["Ga", 0.5122, 0.0247, 0.4123], ["Ga", 0.7249, 0.2348, 0.4105], ["Ga", 0.5389, 0.5479, 0.4212], ["Ga", 0.7508, 0.7447, 0.4109], ["As", 0.1125, 0.3765, 0.3713], ["As", 0.3757, 0.1272, 0.3698], ["As", 0.126, 0.8713, 0.3751], ["As", 0.3805, 0.621, 0.3756], ["As", 0.6212, 0.3866, 0.3755], ["As", 0.8677, 0.1238, 0.3726], ["As", 0.6223, 0.8786, 0.3743], ["As", 0.8817, 0.6215, 0.3732], ["Ga", 0.9957, 0.2481, 0.331], ["Ga", 0.2473, 0.996, 0.3321], ["Ga", 0.0021, 0.7498, 0.3322], ["Ga", 0.253, 0.4986, 0.3333], ["Ga", 0.5035, 0.2575, 0.3319], ["Ga", 0.7453, 0.998, 0.3311], ["Ga", 0.4957, 0.7492, 0.3332], ["Ga", 0.7524, 0.4994, 0.3326], ["As", 0.125, 0.125, 0.2907], ["As", 0.375, 0.375, 0.2907], ["As", 0.125, 0.625, 0.2907], ["As", 0.375, 0.875, 0.2907], ["As", 0.625, 0.125, 0.2907], ["As", 0.875, 0.375, 0.2907], ["As", 0.625, 0.625, 0.2907], ["As", 0.875, 0.875, 0.2907], ["Ga", 0.0, 0.0, 0.2492], ["Ga", 0.25, 0.25, 0.2492], ["Ga", 0.0, 0.5, 0.2492], ["Ga", 0.25, 0.75, 0.2492], ["Ga", 0.5, 0.0, 0.2492], ["Ga", 0.75, 0.25, 0.2492], ["Ga", 0.5, 0.5, 0.2492], ["Ga", 0.75, 0.75, 0.2492], ["As", 0.125, 0.375, 0.2076], ["As", 0.375, 0.125, 0.2076], ["As", 0.125, 0.875, 0.2076], ["As", 0.375, 0.625, 0.2076], ["As", 0.625, 0.375, 0.2076], ["As", 0.875, 0.125, 0.2076], ["As", 0.625, 0.875, 0.2076], ["As", 0.875, 0.625, 0.2076], ["Ga", 0.0, 0.25, 0.1661], ["Ga", 0.25, 0.0, 0.1661], ["Ga", 0.0, 0.75, 0.1661], ["Ga", 0.25, 0.5, 0.1661], ["Ga", 0.5, 0.25, 0.1661], ["Ga", 0.75, 0.0, 0.1661], ["Ga", 0.5, 0.75, 0.1661], ["Ga", 0.75, 0.5, 0.1661], ["As", 0.125, 0.125, 0.1246], ["As", 0.375, 0.375, 0.1246], ["As", 0.125, 0.625, 0.1246], ["As", 0.375, 0.875, 0.1246], ["As", 0.625, 0.125, 0.1246], ["As", 0.875, 0.375, 0.1246], ["As", 0.625, 0.625, 0.1246], ["As", 0.875, 0.875, 0.1246], ["Ga", 0.9968, 0.0032, 0.0827], ["Ga", 0.2493, 0.2499, 0.0828], ["Ga", 0.005, 0.4985, 0.0824], ["Ga", 0.2477, 0.7484, 0.0833], ["Ga", 0.5001, 0.001, 0.0847], ["Ga", 0.7502, 0.2489, 0.0834], ["Ga", 0.5021, 0.502, 0.0836], ["Ga", 0.7503, 0.748, 0.0835], ["As", 0.138, 0.3827, 0.0405], ["As", 0.3798, 0.1242, 0.0423], ["As", 0.1208, 0.8745, 0.0416], ["As", 0.3702, 0.6186, 0.0427], ["As", 0.6262, 0.3737, 0.0421], ["As", 0.8694, 0.1246, 0.0398], ["As", 0.6232, 0.8756, 0.0442], ["As", 0.8795, 0.6269, 0.0409], ["Ga", 0.0068, 0.2543, 0.0058], ["Ga", 0.2704, 0.9791, 0.0059], ["Ga", 0.0135, 0.7396, 0.9986], ["Ga", 0.2891, 0.4765, 0.9948], ["Ga", 0.4876, 0.2649, 0.0009], ["Ga", 0.7498, 0.9872, 0.0002], ["Ga", 0.4804, 0.7625, 0.0074], ["Ga", 0.7735, 0.4778, 0.0045], ["O", 0.6739, 0.7714, 0.8564], ["O", 0.4337, 0.685, 0.8258], ["O", 0.8295, 0.0721, 0.5459], ["O", 0.3807, 0.707, 0.5853], ["O", 0.4005, 0.5056, 0.6376], ["O", 0.199, 0.0227, 0.8007], ["B", 0.7111, 0.0884, 0.5506], ["Ti", 0.8416, 0.3063, 0.7215], ["B", 0.8043, 0.2939, 0.8694], ["B", 0.0791, 0.9641, 0.478], ["O", 0.5163, 0.4758, 0.5611], ["O", 0.0015, 0.6651, 0.5554], ["O", 0.8884, 0.0394, 0.8751], ["B", 0.3892, 0.8651, 0.4724], ["B", 0.0054, 0.0592, 0.883], ["O", 0.3952, 0.6688, 0.7283], ["B", 0.7884, 0.7541, 0.8445], ["O", 0.7499, 0.7124, 0.5676], ["O", 0.5343, 0.5602, 0.6876], ["B", 0.2168, 0.4157, 0.8108], ["B", 0.4549, 0.6587, 0.6953], ["Ti", 0.8563, 0.6461, 0.5338], ["Ti", 0.5671, 0.3723, 0.7772], ["O", 0.7956, 0.1725, 0.7486], ["Ti", 0.0093, 0.6684, 0.8953], ["O", 0.0315, 0.1006, 0.5551], ["O", 0.8811, 0.7394, 0.8676], ["B", 0.0694, 0.7184, 0.5825], ["O", 0.2736, 0.9217, 0.8829], ["O", 0.8632, 0.8806, 0.9831], ["O", 0.0838, 0.083, 0.8529], ["O", 0.0904, 0.6643, 0.8417], ["O", 0.1537, 0.6938, 0.9163], ["B", 0.8102, 0.9276, 0.6961], ["O", 0.0889, 0.5183, 0.7454], ["B", 0.581, 0.2898, 0.6923], ["Ti", 0.3714, 0.9252, 0.9275], ["O", 0.6668, 0.227, 0.6733], ["O", 0.2551, 0.4925, 0.5709], ["O", 0.5816, 0.5734, 0.8933], ["O", 0.9474, 0.7397, 0.9448], ["O", 0.7539, 0.6258, 0.7518], ["B", 0.4822, 0.8847, 0.5437], ["O", 0.7688, 0.0133, 0.8184], ["Ti", 0.306, 0.0911, 0.4836], ["O", 0.6495, 0.652, 0.4367], ["Ti", 0.599, 0.8631, 0.6629], ["O", 0.3744, 0.8649, 0.9792], ["O", 0.2302, 0.1963, 0.4562], ["O", 0.9084, 0.3738, 0.982], ["O", 0.0443, 0.0501, 0.9197], ["O", 0.6441, 0.7594, 0.7055], ["B", 0.6602, 0.785, 0.5774], ["B", 0.3852, 0.8383, 0.6522], ["Ti", 0.3808, 0.378, 0.4711], ["O", 0.4523, 0.2263, 0.4782], ["O", 0.0665, 0.6784, 0.7023], ["O", 0.978, 0.5196, 0.9074], ["O", 0.1348, 0.6425, 0.9846], ["O", 0.4463, 0.7361, 0.6647], ["B", 0.4794, 0.4695, 0.6638], ["B", 0.0368, 0.6233, 0.7367], ["O", 0.1914, 0.9797, 0.4919], ["O", 0.9564, 0.6756, 0.7608], ["O", 0.6403, 0.8033, 0.6173], ["O", 0.1779, 0.3027, 0.5655], ["O", 0.8595, 0.7263, 0.4882], ["O", 0.2836, 0.8286, 0.6317], ["O", 0.8675, 0.2383, 0.6179], ["O", 0.7487, 0.5064, 0.9503], ["O", 0.8246, 0.4943, 0.5244], ["Ti", 0.5167, 0.8122, 0.84], ["Ti", 0.963, 0.7368, 0.6671], ["O", 0.3831, 0.3598, 0.9792], ["O", 0.2256, 0.0116, 0.9534], ["B", 0.5727, 0.0838, 0.951], ["O", 0.3419, 0.1136, 0.5359], ["O", 0.4703, 0.0443, 0.9302], ["O", 0.8318, 0.6423, 0.6707], ["O", 0.7509, 0.4346, 0.7034], ["Ti", 0.8624, 0.3697, 0.4918], ["O", 0.6358, 0.082, 0.5194], ["O", 0.5812, 0.8207, 0.7848], ["Ti", 0.6086, 0.2091, 0.4879], ["O", 0.2747, 0.5477, 0.9463], ["O", 0.9496, 0.3665, 0.7539], ["B", 0.2316, 0.3953, 0.547], ["B", 0.9265, 0.1431, 0.5406], ["O", 0.1118, 0.3748, 0.7962], ["B", 0.0508, 0.4213, 0.7653], ["O", 0.3355, 0.7797, 0.4535], ["Ti", 0.7152, 0.5872, 0.7007], ["O", 0.743, 0.2924, 0.463], ["O", 0.2656, 0.0638, 0.597], ["O", 0.4854, 0.3752, 0.8977], ["O", 0.9094, 0.8856, 0.68], ["B", 0.0913, 0.0559, 0.8132], ["O", 0.0256, 0.0447, 0.4548], ["O", 0.2307, 0.7211, 0.7879], ["O", 0.5512, 0.6938, 0.9645], ["O", 0.3472, 0.1526, 0.8654], ["O", 0.6582, 0.0032, 0.9565], ["O", 0.6542, 0.3626, 0.5964], ["O", 0.0676, 0.1956, 0.6336], ["O", 0.1231, 0.6273, 0.4368], ["O", 0.2552, 0.3744, 0.8462], ["B", 0.3457, 0.0421, 0.5678], ["Ti", 0.3941, 0.5467, 0.5854], ["O", 0.956, 0.427, 0.4564], ["O", 0.9954, 0.0612, 0.7887], ["O", 0.578, 0.1956, 0.9634], ["O", 0.874, 0.8531, 0.4348], ["Ti", 0.8452, 0.0464, 0.7733], ["O", 0.668, 0.1114, 0.588], ["O", 0.9329, 0.2551, 0.683], ["O", 0.3365, 0.3872, 0.422], ["O", 0.8056, 0.7476, 0.8026], ["B", 0.1245, 0.0806, 0.9483], ["O", 0.1033, 0.169, 0.9732], ["B", 0.8562, 0.6391, 0.7823], ["O", 0.0209, 0.8591, 0.487], ["Ti", 0.3794, 0.6163, 0.7805], ["O", 0.5923, 0.837, 0.5499], ["B", 0.9209, 0.8149, 0.4704], ["O", 0.4454, 0.9498, 0.8277], ["O", 0.7485, 0.7911, 0.9314], ["O", 0.6209, 0.127, 0.4357], ["O", 0.8629, 0.5429, 0.8077], ["O", 0.2663, 0.3964, 0.5098], ["O", 0.0252, 0.7331, 0.62], ["O", 0.1816, 0.7543, 0.575], ["Ti", 0.3062, 0.0129, 0.8425], ["B", 0.9587, 0.2292, 0.6442], ["B", 0.8482, 0.8077, 0.952], ["O", 0.4818, 0.3029, 0.8164], ["Ti", 0.142, 0.1635, 0.5866], ["O", 0.4115, 0.9803, 0.4556], ["O", 0.5652, 0.2864, 0.7318], ["O", 0.8011, 0.4065, 0.8542], ["Ti", 0.8701, 0.4236, 0.9328], ["B", 0.8123, 0.0838, 0.8484], ["O", 0.4267, 0.8557, 0.5102], ["Ti", 0.7087, 0.2319, 0.6198], ["B", 0.1599, 0.6953, 0.8152], ["Ti", 0.701, 0.7898, 0.7579], ["O", 0.715, 0.9685, 0.6762], ["O", 0.2856, 0.4915, 0.7904], ["Ti", 0.3895, 0.2998, 0.8588], ["O", 0.5062, 0.3562, 0.6693], ["O", 0.5119, 0.5168, 0.7725], ["O", 0.4868, 0.8202, 0.898], ["O", 0.6232, 0.3205, 0.5289], ["Ti", 0.6099, 0.7258, 0.9195], ["O", 0.7807, 0.1996, 0.8454], ["O", 0.4526, 0.9351, 0.6595], ["O", 0.8004, 0.9223, 0.7382], ["O", 0.9193, 0.2495, 0.5225], ["B", 0.5323, 0.4761, 0.8985], ["B", 0.7949, 0.448, 0.8162], ["O", 0.7222, 0.394, 0.7897], ["B", 0.2804, 0.765, 0.5972], ["O", 0.4959, 0.4815, 0.4687], ["B", 0.1882, 0.6285, 0.949], ["B", 0.5991, 0.3864, 0.5606], ["O", 0.8323, 0.2828, 0.9074], ["O", 0.4279, 0.953, 0.5718]]}, "definitions": "The barrier for holes is the channel's valence edge less the insulator's, and that for electrons is the insulator's conduction edge less the channel's. By our own rule, the glass's valence edge passes over one filled level for every 20 anions, which in oxides usually puts it 0.2 to 0.7 eV under the highest, and with nitrogen can put it further. Its conduction edge passes over up to as many empty levels that are spread over fewer than ten atoms.", "run_times": ["r²SCAN and HSE06 on the channel's crystal in our DFT code (8 atoms): 46 s on 16 vCPUs (Intel Xeon).", "melt, quench and vibrations of the glass with PET-MAD, 6 runs (116 atoms): 2,432 to 7,744 s each on 4 vCPUs (AMD EPYC).", "r²SCAN relaxation of the glass in our DFT code, 6 runs (116 atoms): 230 to 611 s each on 16 vCPUs (AMD EPYC, Intel Xeon).", "levels of the glass in our DFT code, once with HSE06 and twice with dielectric-dependent PBE0, 6 runs (116 atoms): 297 to 753 s each on 16 vCPUs (AMD EPYC, Intel Xeon).", "melt and quench of the insulator on the channel with PET-MAD, 10 runs (254 atoms): 1,194 to 2,046 s each on 16 vCPUs (AMD EPYC, Intel Xeon).", "r²SCAN relaxation of the stack in our DFT code, 10 runs (254 atoms): 349 to 674 s each on 16 vCPUs (AMD EPYC, Intel Xeon)."]}